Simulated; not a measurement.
{"formula": "Ta4Mo3Mn", "space_group": "P4/mmm", "property": "electric field gradients and quadrupole couplings", "method": {"name": "r²SCAN", "program": "dft", "known_error": "In our tests on 74 crystals, 83 quadrupole couplings of various elements lay typically 10% from the measured ones, and within 25% four times in five, though small ones can be far off."}, "notes": ["The gradients are for atoms at rest. Vzz is the tensor's principal value of largest size. A coupling is the size of eQVzz/h, for the isotope's tabulated quadrupole moment Q (Stone, IAEA, INDC(NDS)-0833, 2021). A site's number counts its element's sites in the structure's order.", "Spin–orbit coupling is left out, which can move the gradients at and beside Ta. In our tests it moved some heavy elements' by next to nothing, and Bi's in Bi₂Se₃ by over half."], "values": {"sites": {"Ta1": {"Vzz_1e21_V_per_m2": 1.97, "asymmetry": 0.0, "isotope": "181Ta", "quadrupole_coupling_size_MHz": 151, "highest_NQR_line_MHz": 32.3}, "Ta2": {"Vzz_1e21_V_per_m2": null}, "Mo1": {"Vzz_1e21_V_per_m2": null}, "Mo2": {"Vzz_1e21_V_per_m2": 1.61, "asymmetry": 0.0, "isotope": "95Mo", "quadrupole_coupling_size_MHz": 0.857, "highest_NQR_line_MHz": 0.257}, "Mn": {"Vzz_1e21_V_per_m2": -3.23, "asymmetry": 0.0, "Vzz_axis": "along c", "isotope": "55Mn", "quadrupole_coupling_size_MHz": 25.8, "highest_NQR_line_MHz": 7.73}}}, "structure": {"cell": {"a": 3.175, "c": 12.737}, "sites": [["Ta", "2g", 0, 0, 0.1281], ["Ta", "2g", 0, 0, 0.3822], ["Mo", "1c", 0.5, 0.5, 0], ["Mo", "2h", 0.5, 0.5, 0.2548], ["Mn", "1d", 0.5, 0.5, 0.5]], "relaxed_in": "r²SCAN", "starting_structure": "a calculated one from the Alexandria database"}, "ground_state": {"method": "r²SCAN", "program": "dft", "energy_above_hull_meV_per_atom": 34, "magnetic_order": "none"}, "notes_on_the_results": {"notes": ["In 10²¹ V/m², Vzz comes out as +0.1 (asymmetry 0.00) at Ta2 and +0.45 (asymmetry 0.00) at Mo1. That isn't given as a value, since it changes much with the k-points.", "By Löwdin's projections, Mn's d orbitals hold 5.94 electrons, and dxy + dx²−y² − (dxz + dyz)/2 − dz² is −0.08, with z along the axis of Vzz. These counts move charge from anions to cations, so they compare only between sites with like neighbours, and to about 0.03 electron. A positive imbalance makes Vzz more positive, but uneven p orbitals, which aren't counted, often outweigh it.", "At Ta1 and Mo2, a coarser mesh of k-points may change the gradient by up to a quarter, or by 0.04 × 10²¹ V/m² where it is small."]}, "run_times": {"this_property": ["r²SCAN single point with electric field gradients (8 atoms, 3,240 k-points): 13 s on 16 vCPUs (AMD EPYC).", "r²SCAN single point with electric field gradients (8 atoms, 1,452 k-points): 29 s on 4 vCPUs (AMD EPYC).", "r²SCAN single point (8 atoms, 676 k-points): 22 s on 4 vCPUs (AMD EPYC).", "Together these used 6.9 vCPU-minutes."]}}